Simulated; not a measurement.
{"material": "amorphous Hf₀.₉Si₀.₁O₂ on Ge₇Sn", "family": "amorphous insulators on silicon, germanium and other cubic channels", "design": {"channel": "Ge7Sn", "host": "Hf", "guest": "Si", "share": 0.1, "nitrogen": 0}, "what": "one cell of amorphous Hf₀.₉Si₀.₁O₂", "formula": "Hf30O66Si3", "method": "Quenched from the melt with the learned potential PET-MAD, which also gave the vibrations, and relaxed with its cell in r²SCAN (our DFT code). The gap with vibrations is from one snapshot, so its difference from the gap at rest is noisy. A gap is at Γ. It passes over one filled level for every 20 anions, and up to as many empty ones that are spread over fewer than ten atoms. The optical permittivity is from r²SCAN in VASP.", "check_against_measurements": {"summary": "This method failed its check, against internal photoemission from one group on 12 channels and photoemission from seven groups on silicon. Between channels, a change in the insulator's conduction edge over the channel's valence edge was 0.68 eV off (root mean square), where 0.5 was allowed and predicting no change gives 0.70. A change of insulator was 0.69 eV off for electrons, against 0.64, and 0.87 for holes, against 0.92. Without silica, both were about twice as far off as predicting no change. Against internal photoemission, the conduction edges of insulators other than silica lay 0.5 eV too low on silicon, on average, and 0.5 eV too high on germanium. Barriers for holes were 0.7 eV too high on average, and Al₂O₃'s and HfO₂'s on silicon 0.9 to 2.3 eV too high. Nine of the alloy channels weren't compared, SiGe among them. The channel's gap, which the barrier for electrons subtracts, is unchecked, as are the density, the permittivity and the bonds.", "properties": {}}, "caveats": ["By our own rule, a cell is partly crystallised if its cations' strongest Bragg peak is over half a perfect crystal's. Glassy ones have 0.15 to 0.4 of it, and some lie between.", "The hybrid's gaps of these glasses can miss those of real films by about 2 eV either way. Silica's is 9.9 eV against a measured 8.9 (Afanas'ev and Stesmans, 2000)."], "quench_ps": 13.8, "partly_crystallised": false, "density_g_cm3": 8.204, "optical_permittivity_zz": 3.857, "gap_ev": {"r2scan": 4.918, "hse06": 6.011, "dielectric_dependent_pbe0": 6.853, "dielectric_dependent_pbe0_with_vibrations": 6.474}, "cations": {"Hf": {"anions_around": 6.233, "median_bond_angstrom": 2.09}, "Si": {"anions_around": 4.0, "median_bond_angstrom": 1.632}}, "largest_force_left_ev_angstrom": 0.034, "structure_from_learned_potential": {"lattice_angstrom": [[10.977, 0.0, 0.0], [0.0, 10.977, 0.0], [0.0, 0.0, 10.977]], "sites_fractional": [["Hf", 0.1891, 0.9568, 0.7292], ["Hf", 0.1772, 0.7934, 0.178], ["Hf", 0.1157, 0.2438, 0.6905], ["Hf", 0.3069, 0.5246, 0.0512], ["Hf", 0.1954, 0.5916, 0.398], ["O", 0.6656, 0.5731, 0.9309], ["O", 0.8857, 0.404, 0.8685], ["Hf", 0.8857, 0.6847, 0.2308], ["O", 0.8606, 0.5589, 0.6307], ["O", 0.7581, 0.3765, 0.4397], ["O", 0.3077, 0.7043, 0.3111], ["O", 0.9651, 0.1969, 0.7806], ["O", 0.92, 0.9544, 0.8604], ["Hf", 0.1094, 0.0821, 0.2697], ["O", 0.4961, 0.8849, 0.3399], ["O", 0.8574, 0.846, 0.3198], ["O", 0.4119, 0.6871, 0.7149], ["O", 0.8376, 0.6045, 0.4036], ["Si", 0.8945, 0.126, 0.496], ["O", 0.6342, 0.8169, 0.6237], ["O", 0.5354, 0.7803, 0.8883], ["O", 0.2737, 0.5424, 0.5602], ["Hf", 0.7883, 0.9925, 0.2288], ["O", 0.9997, 0.0452, 0.4305], ["Hf", 0.0851, 0.4615, 0.8579], ["O", 0.449, 0.0343, 0.6268], ["Hf", 0.2291, 0.6831, 0.6849], ["Hf", 0.7211, 0.6701, 0.5475], ["O", 0.4478, 0.543, 0.1846], ["O", 0.4471, 0.2019, 0.3409], ["O", 0.8785, 0.7057, 0.0508], ["O", 0.0591, 0.2555, 0.2744], ["O", 0.2036, 0.1015, 0.609], ["O", 0.8005, 0.1396, 0.381], ["O", 0.1918, 0.3059, 0.8475], ["Hf", 0.4388, 0.0284, 0.2461], ["Hf", 0.4772, 0.8674, 0.7119], ["O", 0.6001, 0.6237, 0.4083], ["O", 0.2899, 0.3035, 0.5759], ["O", 0.8152, 0.0601, 0.6007], ["Hf", 0.6371, 0.2275, 0.3857], ["O", 0.9491, 0.0469, 0.1677], ["O", 0.1645, 0.1175, 0.093], ["O", 0.3132, 0.9073, 0.1688], ["Hf", 0.0041, 0.8574, 0.4781], ["Hf", 0.3086, 0.1812, 0.9668], ["Hf", 0.571, 0.1605, 0.7311], ["O", 0.2253, 0.5664, 0.8295], ["Hf", 0.0531, 0.4202, 0.2163], ["O", 0.6567, 0.5777, 0.694], ["O", 0.526, 0.7879, 0.1152], ["Hf", 0.4122, 0.3761, 0.2565], ["O", 0.6236, 0.0825, 0.2564], ["O", 0.851, 0.8022, 0.569], ["O", 0.7949, 0.7603, 0.8347], ["O", 0.2972, 0.8491, 0.6259], ["O", 0.054, 0.4687, 0.4029], ["Hf", 0.7893, 0.9162, 0.7107], ["Hf", 0.6821, 0.7454, 0.0162], ["O", 0.1334, 0.7929, 0.8032], ["O", 0.3525, 0.9307, 0.8415], ["O", 0.6969, 0.6548, 0.1936], ["O", 0.5545, 0.2174, 0.5495], ["O", 0.4268, 0.4319, 0.4316], ["O", 0.427, 0.0538, 0.0551], ["Hf", 0.9245, 0.4336, 0.521], ["Si", 0.373, 0.4282, 0.5686], ["Hf", 0.8046, 0.5653, 0.8113], ["O", 0.1039, 0.8879, 0.3128], ["O", 0.2786, 0.0675, 0.358], ["O", 0.9611, 0.2493, 0.5433], ["O", 0.7398, 0.9078, 0.0832], ["O", 0.8761, 0.4828, 0.2096], ["O", 0.6037, 0.3569, 0.2549], ["O", 0.9814, 0.614, 0.8422], ["O", 0.2884, 0.7087, 0.0411], ["O", 0.1126, 0.7082, 0.5182], ["O", 0.6321, 0.9932, 0.775], ["Hf", 0.7108, 0.4988, 0.302], ["Hf", 0.0119, 0.066, 0.9866], ["Hf", 0.3999, 0.8653, 0.0029], ["Si", 0.8539, 0.2571, 0.8591], ["O", 0.0702, 0.6471, 0.2443], ["O", 0.4591, 0.4388, 0.684], ["O", 0.2374, 0.4635, 0.2552], ["O", 0.429, 0.4815, 0.939], ["O", 0.8802, 0.1945, 0.9903], ["O", 0.7202, 0.2441, 0.7992], ["Hf", 0.5109, 0.5673, 0.8078], ["Hf", 0.9776, 0.7853, 0.9103], ["O", 0.0726, 0.8721, 0.044], ["Hf", 0.4934, 0.7142, 0.2809], ["O", 0.4351, 0.1954, 0.8375], ["Hf", 0.3592, 0.1416, 0.5122], ["O", 0.0342, 0.9301, 0.6361], ["O", 0.1208, 0.4625, 0.0432], ["O", 0.3435, 0.3132, 0.0951], ["O", 0.1628, 0.0792, 0.8666], ["O", 0.0577, 0.418, 0.6695]]}, "structure_after_r2scan": {"lattice_angstrom": [[10.834, 0.167, -0.192], [0.167, 11.269, 0.18], [-0.192, 0.18, 10.776]], "sites_fractional": [["Hf", 0.1855, 0.9549, 0.718], ["Hf", 0.1812, 0.7885, 0.1838], ["Hf", 0.1136, 0.2313, 0.6975], ["Hf", 0.3014, 0.5315, 0.0433], ["Hf", 0.2059, 0.5761, 0.4035], ["O", 0.663, 0.5947, 0.9277], ["O", 0.8804, 0.4127, 0.8725], ["Hf", 0.8867, 0.6778, 0.2334], ["O", 0.8669, 0.5632, 0.6351], ["O", 0.7599, 0.3768, 0.4506], ["O", 0.3108, 0.6951, 0.3205], ["O", 0.9547, 0.2033, 0.796], ["O", 0.9178, 0.9583, 0.8556], ["Hf", 0.1142, 0.0731, 0.2569], ["O", 0.5049, 0.868, 0.3392], ["O", 0.8692, 0.8406, 0.3119], ["O", 0.4195, 0.6887, 0.7447], ["O", 0.8404, 0.5954, 0.4059], ["Si", 0.902, 0.1348, 0.4757], ["O", 0.6302, 0.8154, 0.618], ["O", 0.5485, 0.8332, 0.8938], ["O", 0.2639, 0.5352, 0.5887], ["Hf", 0.7959, 0.9941, 0.2306], ["O", 0.9975, 0.0407, 0.4154], ["Hf", 0.0828, 0.4588, 0.8571], ["O", 0.4429, 0.035, 0.6264], ["Hf", 0.2347, 0.6856, 0.6924], ["Hf", 0.7218, 0.6709, 0.5446], ["O", 0.4509, 0.5375, 0.1904], ["O", 0.4454, 0.2024, 0.3415], ["O", 0.8751, 0.7179, 0.0511], ["O", 0.0791, 0.2472, 0.2708], ["O", 0.1934, 0.0981, 0.596], ["O", 0.8184, 0.1698, 0.3495], ["O", 0.1935, 0.3044, 0.8564], ["Hf", 0.4424, 0.0185, 0.2568], ["Hf", 0.4849, 0.8722, 0.7137], ["O", 0.5999, 0.6091, 0.4113], ["O", 0.2823, 0.296, 0.5943], ["O", 0.8044, 0.0719, 0.567], ["Hf", 0.6418, 0.2206, 0.393], ["O", 0.9519, 0.0425, 0.1542], ["O", 0.163, 0.1146, 0.0755], ["O", 0.3135, 0.9044, 0.1749], ["Hf", 0.0075, 0.8533, 0.4698], ["Hf", 0.3082, 0.1872, 0.9695], ["Hf", 0.5727, 0.1639, 0.7331], ["O", 0.2272, 0.5617, 0.8433], ["Hf", 0.0563, 0.411, 0.2176], ["O", 0.6568, 0.5786, 0.6906], ["O", 0.5202, 0.773, 0.1097], ["Hf", 0.4091, 0.3733, 0.2561], ["O", 0.6271, 0.0696, 0.2856], ["O", 0.847, 0.8036, 0.5495], ["O", 0.8044, 0.7681, 0.8167], ["O", 0.2996, 0.8447, 0.6242], ["O", 0.0622, 0.4595, 0.4064], ["Hf", 0.8024, 0.9219, 0.6885], ["Hf", 0.6798, 0.7591, 0.0174], ["O", 0.1317, 0.7928, 0.7964], ["O", 0.3391, 0.9317, 0.839], ["O", 0.698, 0.6543, 0.1975], ["O", 0.5469, 0.221, 0.5525], ["O", 0.38, 0.4369, 0.4337], ["O", 0.4293, 0.0497, 0.0645], ["Hf", 0.9266, 0.4355, 0.525], ["Si", 0.3583, 0.4186, 0.5821], ["Hf", 0.8081, 0.5805, 0.8144], ["O", 0.1138, 0.8883, 0.3148], ["O", 0.2847, 0.061, 0.3575], ["O", 0.9712, 0.2446, 0.5408], ["O", 0.7274, 0.9164, 0.0914], ["O", 0.8776, 0.4798, 0.2102], ["O", 0.6022, 0.353, 0.2658], ["O", 0.9876, 0.6163, 0.8574], ["O", 0.2875, 0.7102, 0.0439], ["O", 0.1192, 0.7053, 0.5179], ["O", 0.649, 0.0028, 0.756], ["Hf", 0.7114, 0.4924, 0.3018], ["Hf", 0.0018, 0.0777, 0.9683], ["Hf", 0.3966, 0.8751, 0.0051], ["Si", 0.8427, 0.2725, 0.867], ["O", 0.073, 0.6492, 0.2518], ["O", 0.4661, 0.4231, 0.6849], ["O", 0.2356, 0.4693, 0.2428], ["O", 0.4389, 0.4808, 0.951], ["O", 0.8664, 0.2033, 0.9997], ["O", 0.7082, 0.2635, 0.8009], ["Hf", 0.515, 0.547, 0.8061], ["Hf", 0.9816, 0.7899, 0.9097], ["O", 0.079, 0.8709, 0.0416], ["Hf", 0.4933, 0.7038, 0.2794], ["O", 0.4346, 0.186, 0.8401], ["Hf", 0.3537, 0.1451, 0.5112], ["O", 0.0134, 0.9316, 0.6331], ["O", 0.1156, 0.4551, 0.0429], ["O", 0.344, 0.3104, 0.0956], ["O", 0.1521, 0.0871, 0.8386], ["O", 0.0515, 0.4066, 0.6761]]}, "run_times": ["r²SCAN and HSE06 on the channel's crystal in our DFT code (8 atoms): 55 s on 16 vCPUs (Intel Xeon).", "melt, quench and vibrations of the glass with PET-MAD, 6 runs (99 atoms): 1,576 to 2,757 s each on 4 vCPUs (AMD EPYC).", "r²SCAN relaxation of the glass in our DFT code, 6 runs (99 atoms): 158 to 299 s each on 16 vCPUs (AMD EPYC, Intel Xeon).", "levels of the glass in our DFT code, once with HSE06 and twice with dielectric-dependent PBE0, 6 runs (99 atoms): 419 to 753 s each on 16 vCPUs (AMD EPYC, Intel Xeon).", "melt and quench of the insulator on the channel with PET-MAD, 10 runs (233 atoms): 817 to 1,363 s each on 16 vCPUs (AMD EPYC, Intel Xeon).", "r²SCAN relaxation of the stack in our DFT code, 10 runs (233 atoms): 381 to 1,244 s each on 16 vCPUs (AMD EPYC, Intel Xeon)."]}